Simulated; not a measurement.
{"series": "V on Mo in 2H-MoTe₂", "what_changes": "the dopant's concentration, and with it the shape of its ordered array", "about": "These values are gathered from the members' own records, and the series may have further members that aren't given here. A pair of members is compared in the methods that have both. The methods disagree on it if two put it in opposite orders, each by more than any stated margin, and it's otherwise too close to tell if one is within that margin. Signs are counted likewise. A percentage is null where the mean size is within the margin. Agreement between methods doesn't show that they're right.", "quantities": [{"quantity": "free electrons for each dopant, with holes negative", "methods_and_checks": ["Plane-wave PAW calculations in VASP 6.6.1 (our patched build) of ordered supercells with the undoped lattice, on r²SCAN's structures (with rVV10 in a layered host), with no spin–orbit coupling. Our own script unfolds their bands onto the host's."], "members": [{"member": "2% of the Mo sites (2.6×10²⁰ cm⁻³)", "note": "In r²SCAN and LAK it mixes so much with the band that its mass is rough.", "r²SCAN": -1.0, "LAK": -1.0}, {"member": "3.12% of the Mo sites (4.1×10²⁰ cm⁻³)", "note": "In r²SCAN it mixes so much with the band that its mass is rough.", "r²SCAN": -1.0, "TASK": -1.0, "LAK": -1.0}, {"member": "4.17% of the Mo sites (5.4×10²⁰ cm⁻³)", "note": "In TASK it mixes so much with the band that its mass is rough.", "r²SCAN": -1.0, "TASK": -1.0}, {"member": "12.5% of the Mo sites (1.6×10²¹ cm⁻³)", "note": "In HSE06, r²SCAN, TASK and LAK it has a moment. In TASK and LAK its carriers are neither clearly free nor clearly bound. In HSE06, TASK and LAK a band edge isn't well defined. In r²SCAN it mixes so much with the band that its mass is rough.", "HSE06": 0.0, "r²SCAN": -1.0}], "agreement": {"margin": 0.15, "all methods": {"on_each_member's_sign": {"agree": 3, "disagree": 0, "too_close_to_tell": 1}, "on_each_pair's_order": {"agree": 0, "disagree": 0, "too_close_to_tell": 2}}, "LAK against r²SCAN": {"on_each_member's_sign": {"agree": 2, "disagree": 0}, "on_each_pair's_order": {"agree": 0, "disagree": 0, "too_close_to_tell": 1}, "mean_difference": 0.0, "mean_absolute_difference_as_percent_of_the_mean_size": 0.0, "mean_absolute_difference_in_changes_between_members_as_percent_of_their_mean_size": null}, "TASK against r²SCAN": {"on_each_member's_sign": {"agree": 2, "disagree": 0}, "on_each_pair's_order": {"agree": 0, "disagree": 0, "too_close_to_tell": 1}, "mean_difference": 0.0, "mean_absolute_difference_as_percent_of_the_mean_size": 0.0, "mean_absolute_difference_in_changes_between_members_as_percent_of_their_mean_size": null}}}, {"quantity": "the change in the gap between the host's band edges, at the undoped lattice, in eV", "methods_and_checks": ["Plane-wave PAW calculations in VASP 6.6.1 (our patched build) of ordered supercells with the undoped lattice, on r²SCAN's structures (with rVV10 in a layered host), with no spin–orbit coupling. Our own script unfolds their bands onto the host's. None of these functionals has the carriers' dynamical screening, which narrows a real doped crystal's gap, and only the hybrid has part of their exchange. The gap's narrowing by carriers missed our check: for Si in β-Ga₂O₃ and Zn in GaAs, HSE06 gave only about 12% of that inferred from measurements, and the meta-GGAs about 5%. For 11 isovalent dopants in tetrahedral hosts and In₂O₃, HSE06's change of gap, with the lattice free, always had the measured sign, and a median error of 0.02 eV, or 18% (15 to 34% in the meta-GGAs). It missed our check on the differences between one host's dopants. The array's shape matters. For 147 dopants in two shapes of cell, scaled to one concentration, r²SCAN's change of gap differed by a median of 0.012 eV (28% of it), and for one in ten by over 0.04 eV, or more than its own size. The edges are the host's own, at Γ and at 0.58 of the way from Γ to K, and each is the mean of any states that the dopant splits, at one k-point of the cell. Its own states, a split-off one or another valley may lie further into the gap."], "members": [{"member": "2% of the Mo sites (2.6×10²⁰ cm⁻³)", "note": "In r²SCAN and LAK it mixes so much with the band that its mass is rough.", "r²SCAN": -0.024, "LAK": -0.03}, {"member": "3.12% of the Mo sites (4.1×10²⁰ cm⁻³)", "note": "In r²SCAN it mixes so much with the band that its mass is rough.", "r²SCAN": -0.029, "TASK": -0.038, "LAK": -0.034}, {"member": "4.17% of the Mo sites (5.4×10²⁰ cm⁻³)", "note": "In TASK it mixes so much with the band that its mass is rough.", "r²SCAN": -0.03, "TASK": -0.038}, {"member": "12.5% of the Mo sites (1.6×10²¹ cm⁻³)", "note": "In HSE06, r²SCAN, TASK and LAK it has a moment. In TASK and LAK its carriers are neither clearly free nor clearly bound. In HSE06, TASK and LAK a band edge isn't well defined. In r²SCAN it mixes so much with the band that its mass is rough.", "r²SCAN": -0.097}], "agreement": {"margin": 0.01, "all methods": {"on_each_member's_sign": {"agree": 3, "disagree": 0}, "on_each_pair's_order": {"agree": 0, "disagree": 0, "too_close_to_tell": 2}}, "LAK against r²SCAN": {"on_each_member's_sign": {"agree": 2, "disagree": 0}, "on_each_pair's_order": {"agree": 0, "disagree": 0, "too_close_to_tell": 1}, "mean_difference": -0.0055, "mean_absolute_difference_as_percent_of_the_mean_size": 20.8, "mean_absolute_difference_in_changes_between_members_as_percent_of_their_mean_size": null}, "TASK against r²SCAN": {"on_each_member's_sign": {"agree": 2, "disagree": 0}, "on_each_pair's_order": {"agree": 0, "disagree": 0, "too_close_to_tell": 1}, "mean_difference": -0.0085, "mean_absolute_difference_as_percent_of_the_mean_size": 28.8, "mean_absolute_difference_in_changes_between_members_as_percent_of_their_mean_size": null}}}, {"quantity": "the Fermi level's depth into the valence band, in eV", "methods_and_checks": ["Plane-wave PAW calculations in VASP 6.6.1 (our patched build) of ordered supercells with the undoped lattice, on r²SCAN's structures (with rVV10 in a layered host), with no spin–orbit coupling. Our own script unfolds their bands onto the host's. The rise of the absorption edge, or of the Fermi level over the valence edge, missed our check: for 10 donors in oxides and GaN, HSE06's was always above the measured one, by a median of 0.24 eV, or 82%, and the meta-GGAs' by 0.23 to 0.29 eV. It had the right order in 39 of the 41 pairs of one lab's samples that differ by over 0.05 eV. Between two shapes of cell, for 120 donors and acceptors in r²SCAN, the dopant's effect on the Fermi level differed by a median of 0.006 eV (2% of its depth), and for one in ten by over 0.04 eV (9%). Its effect on the mass differed by under 4% of the mass for nine in ten. "], "members": [{"member": "2% of the Mo sites (2.6×10²⁰ cm⁻³)", "note": "In r²SCAN and LAK it mixes so much with the band that its mass is rough.", "r²SCAN": 0.075, "LAK": 0.05}, {"member": "3.12% of the Mo sites (4.1×10²⁰ cm⁻³)", "note": "In r²SCAN it mixes so much with the band that its mass is rough.", "r²SCAN": 0.084}, {"member": "4.17% of the Mo sites (5.4×10²⁰ cm⁻³)", "note": "In TASK it mixes so much with the band that its mass is rough.", "r²SCAN": 0.106, "TASK": 0.093}, {"member": "12.5% of the Mo sites (1.6×10²¹ cm⁻³)", "note": "In HSE06, r²SCAN, TASK and LAK it has a moment. In TASK and LAK its carriers are neither clearly free nor clearly bound. In HSE06, TASK and LAK a band edge isn't well defined. In r²SCAN it mixes so much with the band that its mass is rough."}]}, {"quantity": "the holes' optical mass, in free electron masses", "methods_and_checks": ["Plane-wave PAW calculations in VASP 6.6.1 (our patched build) of ordered supercells with the undoped lattice, on r²SCAN's structures (with rVV10 in a layered host), with no spin–orbit coupling. Our own script unfolds their bands onto the host's. The masses missed our check against measured plasma energies: for 10 pairs of host and dopant, HSE06's median error was 32%, and the meta-GGAs' 19 to 34%. In HSE06, Mo in In₂O₃ got no mass, and counts as a miss. P in Ge was within 1%, Sn in In₂O₃ about 10% too light, C in GaAs 45% too heavy, and Nb in SrTiO₃ 65% too light. Two labs' masses for Al in ZnO themselves differ by a factor of 1.8. Between two shapes of cell, for 120 donors and acceptors in r²SCAN, the dopant's effect on the Fermi level differed by a median of 0.006 eV (2% of its depth), and for one in ten by over 0.04 eV (9%). Its effect on the mass differed by under 4% of the mass for nine in ten."], "members": [{"member": "2% of the Mo sites (2.6×10²⁰ cm⁻³)", "note": "In r²SCAN and LAK it mixes so much with the band that its mass is rough.", "r²SCAN": 1.44, "LAK": 1.42}, {"member": "3.12% of the Mo sites (4.1×10²⁰ cm⁻³)", "note": "In r²SCAN it mixes so much with the band that its mass is rough.", "r²SCAN": 1.33}, {"member": "4.17% of the Mo sites (5.4×10²⁰ cm⁻³)", "note": "In TASK it mixes so much with the band that its mass is rough.", "r²SCAN": 1.43, "TASK": 1.39}, {"member": "12.5% of the Mo sites (1.6×10²¹ cm⁻³)", "note": "In HSE06, r²SCAN, TASK and LAK it has a moment. In TASK and LAK its carriers are neither clearly free nor clearly bound. In HSE06, TASK and LAK a band edge isn't well defined. In r²SCAN it mixes so much with the band that its mass is rough.", "r²SCAN": 1.62}]}, {"quantity": "the holes' optical mass over that of the undoped host's rigid bands with as many, less one, in %", "methods_and_checks": ["Plane-wave PAW calculations in VASP 6.6.1 (our patched build) of ordered supercells with the undoped lattice, on r²SCAN's structures (with rVV10 in a layered host), with no spin–orbit coupling. Our own script unfolds their bands onto the host's. Between two shapes of cell, for 120 donors and acceptors in r²SCAN, the dopant's effect on the Fermi level differed by a median of 0.006 eV (2% of its depth), and for one in ten by over 0.04 eV (9%). Its effect on the mass differed by under 4% of the mass for nine in ten."], "members": [{"member": "2% of the Mo sites (2.6×10²⁰ cm⁻³)", "note": "In r²SCAN and LAK it mixes so much with the band that its mass is rough.", "r²SCAN": 12.0, "LAK": 25.0}, {"member": "3.12% of the Mo sites (4.1×10²⁰ cm⁻³)", "note": "In r²SCAN it mixes so much with the band that its mass is rough.", "r²SCAN": 3.0}, {"member": "4.17% of the Mo sites (5.4×10²⁰ cm⁻³)", "note": "In TASK it mixes so much with the band that its mass is rough.", "r²SCAN": 18.0, "TASK": 26.0}, {"member": "12.5% of the Mo sites (1.6×10²¹ cm⁻³)", "note": "In HSE06, r²SCAN, TASK and LAK it has a moment. In TASK and LAK its carriers are neither clearly free nor clearly bound. In HSE06, TASK and LAK a band edge isn't well defined. In r²SCAN it mixes so much with the band that its mass is rough.", "r²SCAN": 15.0}]}, {"quantity": "the change in the gap once the lattice is free, in eV", "methods_and_checks": ["Plane-wave PAW calculations in VASP 6.6.1 (our patched build) of ordered supercells with the undoped lattice, on r²SCAN's structures (with rVV10 in a layered host), with no spin–orbit coupling. Our own script unfolds their bands onto the host's. None of these functionals has the carriers' dynamical screening, which narrows a real doped crystal's gap, and only the hybrid has part of their exchange. The gap's narrowing by carriers missed our check: for Si in β-Ga₂O₃ and Zn in GaAs, HSE06 gave only about 12% of that inferred from measurements, and the meta-GGAs about 5%. For 11 isovalent dopants in tetrahedral hosts and In₂O₃, HSE06's change of gap, with the lattice free, always had the measured sign, and a median error of 0.02 eV, or 18% (15 to 34% in the meta-GGAs). It missed our check on the differences between one host's dopants. The array's shape matters. For 147 dopants in two shapes of cell, scaled to one concentration, r²SCAN's change of gap differed by a median of 0.012 eV (28% of it), and for one in ten by over 0.04 eV, or more than its own size. The edges are the host's own, at Γ and at 0.58 of the way from Γ to K, and each is the mean of any states that the dopant splits, at one k-point of the cell. Its own states, a split-off one or another valley may lie further into the gap. To that is added the undoped host's change of gap, in r²SCAN+rVV10, under the strain that would free the doped cell."], "members": [{"member": "3.12% of the Mo sites (4.1×10²⁰ cm⁻³)", "note": "In r²SCAN it mixes so much with the band that its mass is rough.", "r²SCAN": -0.057, "TASK": -0.066, "LAK": -0.063}, {"member": "4.17% of the Mo sites (5.4×10²⁰ cm⁻³)", "note": "In TASK it mixes so much with the band that its mass is rough.", "r²SCAN": -0.065, "TASK": -0.073}, {"member": "12.5% of the Mo sites (1.6×10²¹ cm⁻³)", "note": "In HSE06, r²SCAN, TASK and LAK it has a moment. In TASK and LAK its carriers are neither clearly free nor clearly bound. In HSE06, TASK and LAK a band edge isn't well defined. In r²SCAN it mixes so much with the band that its mass is rough.", "r²SCAN": -0.136}], "agreement": {"margin": 0.01, "all methods": {"on_each_member's_sign": {"agree": 2, "disagree": 0}, "on_each_pair's_order": {"agree": 0, "disagree": 0, "too_close_to_tell": 1}}, "TASK against r²SCAN": {"on_each_member's_sign": {"agree": 2, "disagree": 0}, "on_each_pair's_order": {"agree": 0, "disagree": 0, "too_close_to_tell": 1}, "mean_difference": -0.0085, "mean_absolute_difference_as_percent_of_the_mean_size": 13.9, "mean_absolute_difference_in_changes_between_members_as_percent_of_their_mean_size": null}}}, {"quantity": "the lattice's mean linear strain over the dopants' density, in Å³", "methods_and_checks": ["r²SCAN+rVV10 in VASP 6.6.1 (our patched build): the stress of an ordered supercell, relaxed at the undoped lattice, over the host's stiffness. Against measured lattices, for 17 dopants in Si, Ge, diamond, GaAs, GaSb and two oxides, the median error in the strain over the dopants' density was 0.25 Å³, or 9%, with every sign right, which passed our check. In those oxides, Nb's in SrTiO₃ was 1% too large, and Sn's in In₂O₃ 37% too small. It has no layered host. "], "members": [{"member": "3.12% of the Mo sites (4.1×10²⁰ cm⁻³)", "note": "In r²SCAN it mixes so much with the band that its mass is rough.", "r²SCAN+rVV10": -1.91}, {"member": "4.17% of the Mo sites (5.4×10²⁰ cm⁻³)", "note": "In TASK it mixes so much with the band that its mass is rough.", "r²SCAN+rVV10": -1.77}, {"member": "12.5% of the Mo sites (1.6×10²¹ cm⁻³)", "note": "In HSE06, r²SCAN, TASK and LAK it has a moment. In TASK and LAK its carriers are neither clearly free nor clearly bound. In HSE06, TASK and LAK a band edge isn't well defined. In r²SCAN it mixes so much with the band that its mass is rough.", "r²SCAN+rVV10": -0.35}]}, {"quantity": "the strain across c over the dopants' density, in Å³", "methods_and_checks": ["r²SCAN+rVV10 in VASP 6.6.1 (our patched build): the stress of an ordered supercell, relaxed at the undoped lattice, over the host's stiffness. Against measured lattices, for 17 dopants in Si, Ge, diamond, GaAs, GaSb and two oxides, the median error in the strain over the dopants' density was 0.25 Å³, or 9%, with every sign right, which passed our check. In those oxides, Nb's in SrTiO₃ was 1% too large, and Sn's in In₂O₃ 37% too small. It has no layered host. "], "members": [{"member": "3.12% of the Mo sites (4.1×10²⁰ cm⁻³)", "note": "In r²SCAN it mixes so much with the band that its mass is rough.", "r²SCAN+rVV10": 3.02}, {"member": "4.17% of the Mo sites (5.4×10²⁰ cm⁻³)", "note": "In TASK it mixes so much with the band that its mass is rough.", "r²SCAN+rVV10": 2.86}, {"member": "12.5% of the Mo sites (1.6×10²¹ cm⁻³)", "note": "In HSE06, r²SCAN, TASK and LAK it has a moment. In TASK and LAK its carriers are neither clearly free nor clearly bound. In HSE06, TASK and LAK a band edge isn't well defined. In r²SCAN it mixes so much with the band that its mass is rough.", "r²SCAN+rVV10": 1.41}]}, {"quantity": "the strain along c over the dopants' density, in Å³", "methods_and_checks": ["r²SCAN+rVV10 in VASP 6.6.1 (our patched build): the stress of an ordered supercell, relaxed at the undoped lattice, over the host's stiffness. Against measured lattices, for 17 dopants in Si, Ge, diamond, GaAs, GaSb and two oxides, the median error in the strain over the dopants' density was 0.25 Å³, or 9%, with every sign right, which passed our check. In those oxides, Nb's in SrTiO₃ was 1% too large, and Sn's in In₂O₃ 37% too small. It has no layered host. "], "members": [{"member": "3.12% of the Mo sites (4.1×10²⁰ cm⁻³)", "note": "In r²SCAN it mixes so much with the band that its mass is rough.", "r²SCAN+rVV10": -11.77}, {"member": "4.17% of the Mo sites (5.4×10²⁰ cm⁻³)", "note": "In TASK it mixes so much with the band that its mass is rough.", "r²SCAN+rVV10": -11.03}, {"member": "12.5% of the Mo sites (1.6×10²¹ cm⁻³)", "note": "In HSE06, r²SCAN, TASK and LAK it has a moment. In TASK and LAK its carriers are neither clearly free nor clearly bound. In HSE06, TASK and LAK a band edge isn't well defined. In r²SCAN it mixes so much with the band that its mass is rough.", "r²SCAN+rVV10": -3.87}]}]}